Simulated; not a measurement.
{"formula": "CrUO4", "space_group": "Pbcn", "property": "phonon spectrum", "method": {"name": "harmonic phonons by finite displacements in r²SCAN+U", "program": "The DFT code for the forces and phonopy 4.13 for the interpolation, with our own scripts for the force constants and sums", "known_error": "In our tests of r²SCAN on magnetic insulators, mostly with a U, the highest optical frequency at Γ, without any longitudinal shift, was typically 1% from the measured one and at worst 35% (17 crystals), and the entropy, which lacks the spins' part, up to 22% too low (4)."}, "notes": ["The force constants are from frozen waves at 8 distinct wavevectors, on a superlattice that is at least 9 Å across.", "On a superlattice under 10 Å across the displacements may be off by 5% or more, since it has few of the long waves on which they rest.", "The sums over the modes are given whether or not the crystal survives to each temperature, and leave out anharmonicity, thermal expansion and the spins' part.", "An instability between the calculated wavevectors could be missed, as could a weak one to a uniform strain.", "The Debye temperature is that of a Debye spectrum with the same mean frequency, and can lie far from the usual one, which rests on the sound waves.", "The dispersion's lines are in the reciprocal axes of the conventional cell, and run from Γ up to the wave that doubles the primitive cell. A point with * is interpolated, which is least sure for the lowest branches, and can make a real mode imaginary. At ζ = 0 the longitudinal modes have their shift for that direction. On a superlattice under 10 Å across, a low mode with * can be off by half or more, as one was in our test of HfVGe.", "Wavevectors q are in the reciprocal axes of the conventional cell.", "The vibrations are calculated without spin–orbit coupling, which can shift them with such heavy atoms.", "The remaining notes are on the crystal's structure and ground state.", "The ground state's moments on uranium are the spins alone, without the orbital moments that spin–orbit coupling brings. The real moments on uranium, and their order, may be quite different, or they may vanish.", "In our tests on oxides, the gap in r²SCAN with a U missed measured ones by 0.5 eV on average, and was about as often too wide as too narrow.", "With spin–orbit coupling a gap in r²SCAN+U is usually too narrow, so it needn't be nearer the real one than the gap without.", "r²SCAN+U can choose the wrong magnetic order, or give one to a crystal that really has none."], "structure": {"cell": {"a": 4.874, "b": 11.837, "c": 5.095}, "sites": [["Cr", "4c", 0, 0.0633, 0.25], ["U", "4c", 0, 0.3328, 0.25], ["O", "8d", 0.2207, 0.1886, 0.0955], ["O", "8d", 0.2747, 0.4483, 0.0705]], "relaxed_in": "r²SCAN+U (U = 1 eV on Cr and 1 eV on uranium)", "starting_structure": "a measured one from the Crystallography Open Database"}, "values": {"has_imaginary_modes": false, "highest_frequency_cm-1": 725, "optical_frequencies_at_gamma_cm-1": [71, 88, 89, 92, 125, 129, 144, 150, 152, 153, 155, 183, 185, 186, 194, 202, 219, 231, 258, 265, 269, 277, 280, 288, 293, 298, 314, 318, 329, 333, 336, 341, 346, 355, 357, 359, 371, 381, 401, 408, 411, 411, 423, 433, 446, 446, 455, 457, 457, 460, 463, 463, 469, 470, 472, 476, 479, 487, 499, 522, 532, 539, 578, 579, 662, 688, 689, 710, 725], "frequencies_at_zone_boundary_cm-1": {"q = (0, 1/2, 0)": [37, 37, 49, 49, 83, 83, 114, 114, 134, 134, 141, 141, 157, 157, 181, 181, 197, 197, 207, 207, 256, 256, 268, 268, 277, 277, 294, 294, 300, 300, 327, 327, 334, 334, 342, 342, 361, 361, 365, 365, 392, 392, 410, 410, 417, 417, 445, 445, 457, 457, 459, 459, 462, 462, 470, 470, 476, 476, 480, 480, 502, 502, 536, 536, 577, 577, 669, 669, 688, 688, 719, 719], "q = (1/2, 1/2, 0)": [76, 76, 99, 99, 113, 113, 118, 118, 123, 123, 147, 147, 162, 162, 194, 194, 198, 198, 227, 227, 242, 242, 242, 242, 260, 260, 283, 283, 316, 316, 321, 321, 325, 325, 349, 349, 362, 362, 373, 373, 397, 397, 409, 409, 427, 427, 438, 438, 450, 450, 461, 461, 468, 468, 472, 472, 482, 482, 486, 486, 507, 507, 521, 521, 568, 568, 675, 675, 698, 698, 712, 712], "q = (1/2, 1/2, 1/2)": [77, 77, 77, 77, 114, 114, 114, 114, 140, 140, 140, 140, 185, 185, 185, 185, 228, 228, 228, 228, 235, 235, 235, 235, 266, 266, 266, 266, 307, 307, 307, 307, 339, 339, 339, 339, 369, 369, 369, 369, 412, 412, 412, 412, 438, 438, 438, 438, 455, 455, 455, 455, 469, 469, 469, 469, 479, 479, 479, 479, 484, 484, 484, 484, 621, 621, 621, 621, 704, 704, 704, 704], "q = (1/2, 0, 1/2)": [81, 81, 81, 81, 110, 110, 110, 110, 142, 142, 142, 142, 183, 183, 183, 183, 228, 228, 228, 228, 236, 236, 236, 236, 266, 266, 266, 266, 310, 310, 310, 310, 337, 337, 337, 337, 367, 367, 367, 367, 413, 413, 413, 413, 438, 438, 438, 438, 456, 456, 456, 456, 467, 467, 467, 467, 481, 481, 481, 481, 483, 483, 483, 483, 621, 621, 621, 621, 704, 704, 704, 704], "q = (1/2, 0, 0)": [82, 82, 98, 98, 113, 113, 117, 117, 132, 132, 138, 138, 162, 162, 192, 192, 201, 201, 232, 232, 232, 232, 240, 240, 263, 263, 288, 288, 316, 316, 316, 316, 328, 328, 351, 351, 355, 355, 379, 379, 397, 397, 413, 413, 426, 426, 436, 436, 449, 449, 462, 462, 465, 465, 476, 476, 478, 478, 493, 493, 501, 501, 521, 521, 570, 570, 672, 672, 702, 702, 711, 711], "q = (0, 0, 1/2)": [84, 84, 93, 93, 109, 109, 117, 117, 125, 125, 130, 130, 147, 147, 165, 165, 225, 225, 225, 225, 234, 234, 252, 252, 294, 294, 309, 309, 313, 313, 321, 321, 333, 333, 343, 343, 353, 353, 359, 359, 395, 395, 397, 397, 425, 425, 427, 427, 453, 453, 457, 457, 460, 460, 472, 472, 482, 482, 482, 482, 510, 510, 514, 514, 634, 634, 645, 645, 694, 694, 698, 698], "q = (0, 1/2, 1/2)": [90, 90, 90, 90, 114, 114, 114, 114, 125, 125, 125, 125, 156, 156, 156, 156, 226, 226, 226, 226, 240, 240, 240, 240, 305, 305, 305, 305, 312, 312, 312, 312, 341, 341, 341, 341, 357, 357, 357, 357, 395, 395, 395, 395, 427, 427, 427, 427, 458, 458, 458, 458, 463, 463, 463, 463, 482, 482, 482, 482, 513, 513, 513, 513, 639, 639, 639, 639, 696, 696, 696, 696]}, "dispersion_cm-1": {"(ζ, 0, 0)": {"ζ = 0": [0, 0, 0, 71, 88, 89, 92, 125, 129, 144, 150, 153, 155, 160, 183, 185, 186, 194, 202, 219, 231, 258, 265, 269, 280, 286, 288, 293, 298, 314, 318, 329, 333, 336, 346, 348, 355, 357, 359, 371, 383, 401, 408, 411, 411, 423, 433, 446, 446, 457, 457, 460, 463, 463, 469, 470, 472, 476, 479, 487, 499, 522, 532, 539, 578, 579, 662, 688, 689, 694, 710, 725], "ζ = 1/4*": [51, 63, 87, 91, 93, 97, 98, 120, 131, 134, 139, 152, 164, 171, 186, 186, 192, 193, 204, 226, 229, 253, 254, 258, 269, 275, 296, 300, 307, 314, 315, 317, 328, 334, 347, 348, 353, 356, 366, 373, 397, 398, 406, 414, 422, 425, 436, 437, 450, 452, 454, 462, 463, 466, 471, 471, 475, 476, 489, 498, 503, 520, 523, 524, 574, 575, 664, 683, 690, 700, 710, 721], "ζ = 1/2": [82, 82, 98, 98, 113, 113, 117, 117, 132, 132, 138, 138, 162, 162, 192, 192, 201, 201, 232, 232, 232, 232, 240, 240, 263, 263, 288, 288, 316, 316, 316, 316, 328, 328, 351, 351, 355, 355, 379, 379, 397, 397, 413, 413, 426, 426, 436, 436, 449, 449, 462, 462, 465, 465, 476, 476, 478, 478, 493, 493, 501, 501, 521, 521, 570, 570, 672, 672, 702, 702, 711, 711]}, "(0, ζ, 0)": {"ζ = 0": [0, 0, 0, 71, 88, 89, 92, 125, 129, 144, 150, 152, 153, 155, 183, 185, 186, 194, 202, 219, 247, 258, 265, 269, 277, 280, 288, 293, 298, 314, 321, 329, 333, 336, 341, 346, 357, 358, 359, 371, 381, 401, 408, 411, 411, 423, 446, 446, 455, 457, 457, 460, 463, 463, 469, 470, 472, 476, 479, 487, 499, 503, 532, 539, 577, 578, 662, 666, 688, 689, 710, 725], "ζ = 1/4*": [20, 21, 43, 61, 67, 102, 108, 115, 130, 137, 143, 151, 155, 156, 181, 184, 191, 199, 201, 215, 250, 259, 266, 269, 278, 279, 291, 293, 296, 312, 318, 332, 333, 336, 338, 345, 359, 360, 360, 369, 385, 398, 409, 411, 413, 421, 446, 446, 457, 457, 457, 460, 461, 465, 467, 471, 473, 477, 479, 485, 501, 503, 533, 538, 577, 578, 664, 669, 688, 689, 713, 723], "ζ = 1/2": [37, 37, 49, 49, 83, 83, 114, 114, 134, 134, 141, 141, 157, 157, 181, 181, 197, 197, 207, 207, 256, 256, 268, 268, 277, 277, 294, 294, 300, 300, 327, 327, 334, 334, 342, 342, 361, 361, 365, 365, 392, 392, 410, 410, 417, 417, 445, 445, 457, 457, 459, 459, 462, 462, 470, 470, 476, 476, 480, 480, 502, 502, 536, 536, 577, 577, 669, 669, 688, 688, 719, 719]}, "(0, 0, ζ)": {"ζ = 0": [0, 0, 0, 71, 89, 89, 92, 125, 129, 144, 150, 152, 155, 155, 185, 186, 194, 198, 202, 219, 231, 258, 265, 269, 277, 281, 288, 293, 307, 314, 318, 329, 333, 336, 341, 346, 355, 357, 359, 371, 381, 401, 411, 411, 413, 423, 433, 446, 446, 455, 457, 457, 460, 463, 469, 470, 472, 476, 479, 487, 499, 522, 532, 539, 578, 579, 662, 671, 688, 689, 710, 725], "ζ = 1/4*": [46, 60, 77, 82, 94, 95, 109, 121, 134, 137, 141, 144, 154, 161, 167, 174, 194, 197, 221, 223, 224, 251, 268, 273, 273, 292, 297, 305, 313, 313, 318, 330, 332, 338, 339, 342, 344, 359, 361, 364, 392, 395, 402, 404, 418, 424, 433, 435, 452, 456, 458, 458, 460, 461, 463, 465, 475, 477, 492, 496, 504, 509, 517, 532, 606, 606, 652, 670, 683, 685, 705, 719], "ζ = 1/2": [84, 84, 93, 93, 109, 109, 117, 117, 125, 125, 130, 130, 147, 147, 165, 165, 225, 225, 225, 225, 234, 234, 252, 252, 294, 294, 309, 309, 313, 313, 321, 321, 333, 333, 343, 343, 353, 353, 359, 359, 395, 395, 397, 397, 425, 425, 427, 427, 453, 453, 457, 457, 460, 460, 472, 472, 482, 482, 482, 482, 510, 510, 514, 514, 634, 634, 645, 645, 694, 694, 698, 698]}}, "density_of_states": {"bin_width_cm-1": 40, "percent_of_modes": [0, 3, 7, 8, 6, 6, 6, 8, 9, 5, 9, 14, 8, 1, 2, 2, 2, 5, 0]}, "mean_frequency_cm-1": 352, "mean_frequency_by_element_cm-1": {"Cr": 318, "U": 144, "O": 412}, "debye_temperature_of_the_mean_frequency_K": 675, "widest_gap_cm-1": 29, "branch_groups": [{"branches": 64, "range_cm-1": [0, 539], "kinetic_energy_percent": {"O": 63, "U": 19, "Cr": 18}}, {"branches": 8, "range_cm-1": [568, 725], "kinetic_energy_percent": {"O": 95}}], "zero_point_energy_meV_per_atom": 65.4, "vibrational_free_energy_meV_per_atom": {"50 K": 65, "100 K": 64, "200 K": 56, "298 K": 40, "600 K": -45, "1000 K": -212}, "vibrational_entropy_J_per_K_mol_atoms": {"50 K": 1.1, "100 K": 4.2, "200 K": 11.9, "298 K": 18.8, "600 K": 33.9, "1000 K": 46.1}, "isochoric_heat_capacity_J_per_K_mol_atoms": {"50 K": 2.5, "100 K": 7.2, "200 K": 15.1, "298 K": 19.3, "600 K": 23.2, "1000 K": 24.3}, "isochoric_specific_heat_at_298_K_J_per_g_K": 0.327, "mean_on_site_force_constant_N_per_m": {"Cr": 356, "U": 406, "O": 182}, "rms_displacement_along_one_axis_at_298_K_Å": {"Cr": 0.059, "U": 0.055, "O": 0.08}, "rms_displacement_along_one_axis_at_0_K_Å": {"Cr": 0.036, "U": 0.025, "O": 0.056}, "rms_displacement_by_axis_at_298_K_Å": {"Cr": {"a": 0.063, "b": 0.058, "c": 0.057}, "U": {"a": 0.052, "b": 0.055, "c": 0.057}, "O": {"a": 0.082, "b": 0.079, "c": 0.079}}}, "ground_state": {"method": "r²SCAN+U", "program": "dft", "energy_above_hull_meV_per_atom": 0, "magnetic_order": "ferromagnetic"}, "notes_on_the_results": {"notes": ["The LO–TO splitting is from Born charges and ε∞ found by perturbation theory with PBEsol+U, on the crystal as relaxed in PBEsol+U, with a U of 2.8 eV on Cr and 4 eV on uranium, so the longitudinal modes and the highest frequency are less sure than the rest.", "The optical frequencies at Γ are without the shift of the longitudinal modes, which takes none above the highest.", "The zone's boundary is listed only where a wave doubles the cell. The softest mode there has 75% of its kinetic energy on U, 14% on O and 11% on Cr. U moves furthest.", "The forces are those of its calculated ferromagnetic order at 0 K."]}, "run_times": {"this_property": ["r²SCAN+U single point, 85 runs (spin-polarised): from 60 s (24 atoms, 96 k-points) to 9.0 min (48 atoms, 48 k-points) on 16 vCPUs, summing to 8.5 h.", "PBEsol+U single point, 4 runs (24 atoms, spin-polarised): from 16 s (18 k-points, light settings) to 59 s (32 k-points) on 4 vCPUs (AMD EPYC), summing to 2.2 min.", "PBEsol+U single point (24 atoms, 144 k-points, spin-polarised): 38 s on 16 vCPUs (AMD EPYC).", "PBEsol+U search for the lowest filling of the orbitals, 2 runs (24 atoms, 8 k-points, spin-polarised, light settings): 12 to 23 s each on 4 vCPUs (AMD EPYC).", "PBEsol+U relaxation (24 atoms, 32 k-points, spin-polarised, 6 steps): 65 s on 16 vCPUs (AMD EPYC).", "PBEsol+U single point with band energies, 3 runs (24 atoms, 144 k-points, spin-polarised): from 38 s (bands at 51 k-points) to 63 s (bands at 69 k-points) on 16 vCPUs (AMD EPYC), summing to 2.5 min.", "PBEsol+U DFPT permittivity and Born charges with their ground state (24 atoms, 60 k-points, 240-point k-mesh for the field's response in a reduced basis, spin-polarised): 6.7 min on 16 vCPUs (AMD EPYC).", "phonopy, phonon spectrum and thermal properties from given force constants (24 atoms): 6 s on 4 vCPUs (AMD EPYC).", "phonopy, phonon density of states from given force constants (24 atoms): 4 s on 4 vCPUs (AMD EPYC).", "phonopy, phonon dispersion from given force constants (24 atoms): 2 s on 4 vCPUs (AMD EPYC).", "Together these used 140 vCPU-hours."]}}